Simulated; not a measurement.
{"formula": "ThP2O7", "space_group": "Pa-3", "property": "effective masses", "method": {"name": "r²SCAN without spin–orbit coupling or phonons, as the bare bands' conductivity masses, averaged over each edge's carriers at 300 K", "program": "The DFT code and BoltzTraP2 26.3.1"}, "notes": ["The distance to the next band is the least at one k-point, among the states within 0.1 eV of the edge.", "A density-of-states mass gives the effective density of states at 300 K, and can lie under the conductivity mass where a band isn't parabolic.", "Values are capped at 50 mₑ. A heavier mass is only rough, and the interpolation's noise can make it far too light.", "In reality an actinide's 5f bands are much changed by spin–orbit coupling and by correlation, which are left out, so the figures for any edge that is made of them are only a rough guide.", "The remaining notes are on the crystal's structure and ground state.", "A real form can lie above another if it is made at high pressure or temperature. DFT can also misrank two forms, as r²SCAN puts rutile above anatase, and hcp Co above bcc.", "The gap in r²SCAN is typically 20 to 30% too narrow, by our tests."], "caution": "Some of these results are doubtful; see the notes after them.", "structure": {"cell": {"a": 8.983}, "sites": [["Th", "4a", 0, 0, 0], ["P", "8c", 0.3988, 0.3988, 0.3988], ["O", "4b", 0.5, 0.5, 0.5], ["O", "24d", 0.0557, 0.7392, 0.4291]], "relaxed_in": "r²SCAN", "starting_structure": "a calculated one from the Materials Project"}, "values": {"electron_mass_mₑ": "over 50", "electron_density_of_states_mass_mₑ": 27, "effective_density_of_conduction_states_at_300_K_per_cm3": 3.4e+21, "conduction_bottom_at": "Γ", "distance_to_the_next_conduction_band_eV": 0.0, "hole_mass_mₑ": 13, "hole_density_of_states_mass_mₑ": 20, "effective_density_of_valence_states_at_300_K_per_cm3": 2.3e+21, "valence_top_at": "X", "distance_to_the_next_valence_band_eV": 0.0}, "ground_state": {"method": "r²SCAN", "program": "dft", "energy_above_hull_meV_per_atom": 19, "magnetic_order": "none"}, "notes_on_the_results": {"notes": ["Electrons, whose edge lies at Γ: 110 mₑ in all directions. Their density-of-states mass, with all bands and valleys, is 26.5 mₑ. At the edge's own wavevector, the next band lies 0.05 eV higher. Among the states within 0.1 eV of the edge, that vertical distance falls to zero.", "Two bands meet at the valence top.", "The remaining notes are on the crystal's structure and ground state.", "Another structure of this formula, one built by analogy with a form of UP₂O₇, in space group P2_12_12_1, lies 7 meV per atom below the crystal."], "on_the_method": {"known_error": "We have no test on bands as narrow as its electrons' and holes', whose masses depend strongly on the functional, and whose real carriers often hop as small polarons."}}, "run_times": {"this_property": ["r²SCAN single point with band energies, 5 runs (40 atoms, 3×3×3 k-mesh): from 14 s (bands at 11 k-points) to 70 s (bands at 320 k-points) on 16 vCPUs (AMD EPYC), summing to 3.4 min.", "r²SCAN single point with band energies (40 atoms, 3×3×3 k-mesh, bands at 1 k-point): 20 s on 4 vCPUs (AMD EPYC).", "BoltzTraP2, band interpolation and Boltzmann transport (40 atoms, 33 bands, 129 irreducible k-points): 6 s on 4 vCPUs (AMD EPYC).", "Together these used 56 vCPU-minutes."]}}